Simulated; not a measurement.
{"formula": "La2AuGa", "space_group": "P4/mmm", "property": "optical response and colour of a metal", "method": {"name": "r²SCAN", "program": "dft", "known_error": "In our tests on 21 metals, its reflectance near 633 nm missed the measured one by 4 percentage points in the median, but by 19 to 28 in copper, TiN and AuAl₂, and in an earlier test by 38 in VN."}, "notes": ["The spectrum is that of independent particles, without local fields or spin–orbit coupling. The free electrons' damping isn't calculated, but taken as 0.1 eV. The transitions between bands are smeared by 0.1 eV, and their lifetimes, which would smooth peaks and dips, are left out.", "A reflectance is a flat surface's at normal incidence, and the colour is that of its mirror reflection in daylight. They and ε are means over polarisations. The film is free-standing and has that mean ε, and the sunlight is AM1.5G. The sphere is far smaller than the wavelength, and a value for a range is a mean over photon energy.", "r²SCAN puts the filled d bands of Au too high, so any transitions from them begin too low, in a true metal by some tenths of an eV. r²SCAN misplaces the f levels of La, so the transitions from or to them are unreliable.", "The lowest plasmon is taken as the first energy at which ε₁ rises through zero with an ε₂ under 2, or under 5 if that zero is sharp. The strongest peak of energy loss can lie far higher. Over 8 eV ε₁ often grazes zero, so the plasmon can be many eV wide, and another zero could have counted. Its energy hasn't been tested against measurement."], "values": {"unscreened_plasma_energy_of_free_electrons_eV": 4.25, "least_unscreened_plasma_energy_over_polarisations_eV": 4.13, "polarisation_of_plasmon_and_onset": "none, as they are those of the mean ε", "lowest_plasmon_eV": 11.75, "interband_onset_eV": null, "reflectance_percent": {"450 nm": 59, "550 nm": 61, "633 nm": 62, "650 nm": 63}, "permittivity_at_633_nm": {"ε1": -7.8, "ε2": 19}, "interband_ε2": {"0.5 eV": 35, "0.75 eV": 34, "1 eV": 37, "1.25 eV": 44, "1.5 eV": 31, "2 eV": 19, "3 eV": 8.0, "5 eV": 8.2}, "plasmonic_quality_−ε1/ε2_at_633_nm": 0.41, "colour_CIELAB": {"L*": 82, "a*": 0, "b*": 2, "C*": 2}, "sunlight_absorbed_by_an_opaque_piece_percent": 37, "daylight_through_a_10_nm_film_percent": 26, "width_of_hyperbolic_range_eV": 0.0, "absorption_of_a_small_sphere_in_water_um2_per_um3": {"400 to 700 nm": 21, "700 to 1350 nm": 4.2}, "mean_interband_ε2_from_800_to_2500_nm": 37}, "structure": {"cell": {"a": 3.725, "c": 7.744}, "sites": [["La", "2g", 0, 0, 0.2501], ["Au", "1c", 0.5, 0.5, 0], ["Ga", "1d", 0.5, 0.5, 0.5]], "relaxed_in": "r²SCAN", "starting_structure": "a calculated one from the Alexandria database"}, "ground_state": {"method": "r²SCAN", "program": "dft", "energy_above_hull_meV_per_atom": 66, "magnetic_order": "none"}, "notes_on_the_results": {"notes": ["The free electrons' plasma energy is 4.25 eV (4.3 across c and 4.1 along c). The mean ε₁ first rises through zero at 0.77 eV, but with an ε₂ of 38 that is too damped to count as a plasmon. The lowest zero that is sharp, or has little loss, is the plasmon at 11.75 eV.", "Up to 8 eV, the mean ε₂ of the transitions between bands has local peaks of 45 at 1.2 eV and 8.3 at 5.0 eV. It is already over 1 at 0.3 eV, the lowest energy that is looked at, so no onset is given. A clear window, in which it stays under 1 just above the plasmon, is looked for only where the plasmon lies under 5 eV.", "At 633 nm, depending on the polarisation, it reflects 63% across c and 61% along c, a contrast of 2 points.", "The absorption of a small sphere of it in water has no strong, clear peak between 0.5 and 5 eV, but rises to 59 μm² per μm³ by 5 eV. The sphere's plasmon needs ε₁ near −3.5 and a small ε₂.", "From 0.76 eV to 1.25 eV, ε₁ is negative for one polarisation and positive for another, and that is the widest of several such stretches. But to count as hyperbolic it has to be larger in size than ε₂ in both, and no such range is 0.05 eV wide. Within that stretch it comes nearest at 1.10 eV, where ε is 17 + 47i across c and −12 + 36i along c."]}, "run_times": {"this_property": ["r²SCAN single point with independent-particle optics (4 atoms, 512 k-points, 84 bands, k·p interpolation between the k-points): 71 s on 4 vCPUs (Intel Xeon)."]}}